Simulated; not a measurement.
{"formula": "Pu2TcH6", "space_group": "Fm-3m", "property": "magnetic ground state among collinear orders", "method": {"name": "r²SCAN", "program": "dft", "known_error": "On compounds of Ce, Yb and the actinides in our tests, it told rightly whether a magnet has a net moment or is an antiferromagnet in 29 of 41, and gave moments to 30 of 43 that have no magnetic order."}, "notes": ["The moments are spins alone, and a site's is that within a sphere whose radius is about 0.4 of its atom's shortest bond.", "The values with spin–orbit coupling rest on a further run, with no atom moved and the spins started along c. All the others leave it out. A small change in an actinide's spin doesn't show that the coupling matters little.", "The polarisation is averaged over about 0.1 eV.", "A partly filled 5f shell has several states in r²SCAN, and a calculation can end in one that is up to 0.1 eV per atom above the lowest, with another gap and another ranking of the magnetic orders. In our tests, r²SCAN's volumes for metals with moments on plutonium ran from 6% too small to 10% too large.", "The moments on plutonium are the spins alone, without the orbital moment, which opposes the spin and is usually as large or larger. The real moments on plutonium, and their order, may be quite different, and in many such metals they vanish. With five 5f electrons plutonium's real moment is about 1 μB at most, and with six it is zero, so a larger spin here doesn't mean a larger real moment.", "r²SCAN can give a metal moments that are too large, or that the real one lacks, and can choose the wrong order."], "caution": "Some of these results are doubtful; see the notes after them.", "values": {"magnetic_order": "ferromagnetic", "kind_of_order_is_decided_in_this_method": false, "net_moment_μB_per_formula_unit": 11.0, "magnetisation_T": 1.31, "site_moments_μB": {"Pu": 4.87, "Tc": -0.13}, "spin_polarisation_at_fermi_level_percent": 100, "whole_band_gap_of_the_insulating_spin_eV": 2.15, "with_spin_orbit": {"sizes_of_spin_moments_μB": {"Pu": 4.67}, "net_spin_moment_μB_per_formula_unit": 10.69}, "without_it_on_the_same_k_points": {"sizes_of_spin_moments_μB": {"Pu": 4.87}, "net_spin_moment_μB_per_formula_unit": 11.0}, "list_of_orders_from_another_structure_or_filling": [{"order": "spins opposed in 1/3 of the Pu–Pu pairs at 3.64 Å", "energy_meV_per_magnetic_atom": -3.2}, {"order": "parallel spins", "energy_meV_per_magnetic_atom": 0}, {"order": "spins opposed in half of the Pu–Pu pairs at 3.64 Å", "energy_meV_per_magnetic_atom": 6.8}, {"order": "spins opposed in 2/3 of the Pu–Pu pairs at 3.64 Å", "energy_meV_per_magnetic_atom": 40}, {"order": "spins opposed in all of the Pu–Pu pairs at 3.64 Å", "energy_meV_per_magnetic_atom": 111}]}, "structure": {"cell": {"a": 7.309}, "sites": [["Pu", "8c", 0.25, 0.25, 0.25], ["Tc", "4a", 0, 0, 0], ["H", "24e", 0.2443, 0, 0]], "relaxed_in": "r²SCAN", "starting_structure": "a calculated one from the Alexandria database"}, "ground_state": {"method": "r²SCAN", "program": "dft", "energy_above_hull_meV_per_atom": 20}, "notes_on_the_results": {"notes": ["Opposed spins lay about as low or lower in the rougher runs, and that order may not have been relaxed in the structure by which parallel spins then gained, so the kind of order isn't decided.", "By their coarse meshes of k-points, the list's energies can be several meV off.", "The runs in the list of orders had another structure, spin state or filling of the orbitals than the ground state, so their energies don't measure the coupling of its spins.", "This is the lowest state found from six collinear starts. The list's distances and energies, per Pu, are from rougher runs with fewer k-points, on the structure to which parallel spins first relaxed. With the two compared states relaxed and with the full k-points, the best other state lies 51 meV per Pu higher. The list leaves out further states, from +80 up.", "Parallel spins gain 63 meV per Pu by a distortion that changes the crystal's symmetry, to which an opposed order led. Much of that gain may come from another filling of the f orbitals, and not from the atoms' moves.", "Another order, which lay 6.8 meV per Pu above parallel spins in the rougher runs, has no final run on this state's structure. So their lead may be smaller.", "It is a half-metal, with its gap in the minority spin. DFT can miss strong correlation in the 5f bands of plutonium, so the real states at the Fermi level may be quite different.", "Spin–orbit coupling takes the ground state's density of states at the Fermi level from 1.06 to 0.66 per eV per atom. So large a change may come from a sharp peak, and is then unreliable."]}}